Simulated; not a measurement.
{"formula": "La6CN2", "space_group": "C2/m", "property": "magnetic ground state among collinear orders", "method": {"name": "r²SCAN+rVV10", "program": "dft", "known_error": "On metals with no moment on V to Ni or in an f shell in our tests, it told rightly whether a magnet has a net moment or is an antiferromagnet in 4 of 7, gave moments to 7 of 18 that have no magnetic order, and made weak magnets' moments several times too large. Its competing phases and elements may have used any of our builds. Put on one zero, their energies agreed within 0.13 meV per atom in nine of ten, but about one magnetic run in fifty ended in another state."}, "notes": ["The moments are spins alone, and a site's is that within a sphere whose radius is about 0.4 of its atom's shortest bond.", "A label such as La1 counts that element's sites, in the structure's order.", "r²SCAN+rVV10 can give a metal moments that are too large, or that the real one lacks, and can choose the wrong order."], "caution": "Some of these results are doubtful; see the notes after them.", "values": {"magnetic_order": "ferromagnetic", "kind_of_order_is_decided_in_this_method": false, "net_moment_μB_per_formula_unit": 0.93, "magnetisation_T": 0.046, "site_moments_μB": {"La1": 0.06, "La2": 0.05, "C": -0.05}, "spin_polarisation_at_fermi_level_percent": -26, "list_of_orders": [{"order": "parallel spins", "energy_meV_per_magnetic_atom": 0}, {"order": "no moments", "energy_meV_per_magnetic_atom": 47}]}, "structure": {"cell": {"a": 17.902, "b": 3.718, "c": 7.586, "beta": 109.71}, "sites": [["La", "4i", 0.1538, 0, 0.0904], ["La", "4i", 0.1819, 0, 0.5743], ["La", "4i", 0.4822, 0, 0.752], ["C", "2a", 0, 0, 0], ["N", "4i", 0.3303, 0, 0.6641]], "relaxed_in": "r²SCAN+rVV10", "starting_structure": "a calculated one from the Alexandria database"}, "ground_state": {"method": "r²SCAN+rVV10", "program": "dft", "energy_above_hull_meV_per_atom": 11}, "notes_on_the_results": {"notes": ["A rougher run with slight opposed spins ended close enough in energy to parallel spins that those may not be the lowest, so the kind of order isn't decided.", "By their coarse meshes of k-points, the list's energies can be several meV off.", "The polarisation is averaged over about 0.1 eV, and is negative since it favours the minority spin.", "The pairs that N bridges at over 140° are La–N–La at 5.13 Å (179°).", "This is the lowest state found from seven collinear starts. The list's distances and energies, per magnetic atom, are from rougher runs with fewer k-points, on the structure relaxed from parallel spins. Most of the moment lies outside the spheres of the atoms that count as magnetic, so these energies aren't couplings between those atoms' spins. One rougher run, whose opposed spins are slight within the atomic spheres, ended 7.4 meV per magnetic atom above parallel spins, and isn't counted among the other states. So parallel spins may lead by less or not at all. The atoms that count as magnetic here are 2/3 of the La."]}}